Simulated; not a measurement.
{"series": "On surfaces of ZrF₄, SiHCl(CH₃)₂ hands one Cl to a metal atom, and leaves with one of the surface's halogen atoms", "what_changes": "the face or the site", "about": "These values are gathered from the members' own records, and the series may have further members that aren't given here. A pair of members is compared in the methods that have both. The methods disagree on it if two put it in opposite orders, each by more than any stated margin, and it's otherwise too close to tell if one is within that margin. Signs are counted likewise. A percentage is null where the mean size is within the margin. Agreement between methods doesn't show that they're right.", "quantities": [{"quantity": "the barrier from the lowest earlier minimum on the surface to the saddle, in eV", "methods_and_checks": ["A model of a step in thermal atomic layer etching. Materials and reagents are varied systematically, so this pair needn't be a known or workable etch. A star marks what is bound to the surface. Each gas is the one written molecule, though some would condense or form dimers, as those of Al and Ga do strongly. Plane-wave PAW DFT on slabs in the DFT code, with no zero-point terms. A learned potential proposed the structures, r²SCAN+rVV10 converged them, and any other method is a single point on those. This sort missed our check against the temperatures at which chlorosilanes begin to exchange Cl for F on fluoride powders, which tests only an order. Over 14 cases, the path's highest point over the free reagent in r²SCAN+rVV10 put 16 of 22 like pairs (73%) in the measured order, where the mark was 75% and chance gives 50%. No other reagent or sort of surface was tested. Si(CH₃)₄, which doesn't react, lay above SiCl₄ on 5 of the 5 fluorides that have both values, where the mark was 5 of 6. No single step's measured barrier was found. RPBE has no dispersion term, so can put a state that dispersion binds, as it does a large adsorbed molecule, far too high. The methods' agreement is therefore also counted without it. A search with twice the effort and another seed led DFT to a highest saddle or a product over 0.1 eV lower in 8 of 28 repeated cases (by up to 1.19 eV), and to another sort of outcome in 3. On bare oxides alone, it found a lower one in 4 of 7. "], "members": [{"member": "amorphous ZrF₄", "note": "F* + SiHCl(CH₃)₂ → Cl* + SiHF(CH₃)₂. Si goes to a terminal F of the same Zr atom. Its own record lists a doubt.", "r²SCAN+rVV10": 0.74, "HSE06-D3(BJ)": 0.82, "rev-vdW-DF2": 0.71, "RPBE": 0.5, "ωB97M-V": 0.78}, {"member": "β-ZrF₄(-111)", "note": "F* + SiHCl(CH₃)₂ → Cl* + SiHF(CH₃)₂. Si goes to a terminal F of the same Zr atom. Its own record lists a doubt. It counts from the gas bound at another site.", "r²SCAN+rVV10": 0.95, "HSE06-D3(BJ)": 1.02, "rev-vdW-DF2": 0.94, "RPBE": 0.81, "ωB97M-V": 1.0}, {"member": "β-ZrF₄(100)", "note": "F* + SiHCl(CH₃)₂ → Cl* + SiHF(CH₃)₂. Si goes to a terminal F of the same Zr atom.", "r²SCAN+rVV10": 0.87, "HSE06-D3(BJ)": 0.88, "rev-vdW-DF2": 0.82, "RPBE": 0.79, "ωB97M-V": 0.9}, {"member": "β-ZrF₄(100) with one added ZrF₄ unit", "note": "F* + SiHCl(CH₃)₂ → Cl* + SiHF(CH₃)₂. Si goes to a terminal F of the same Zr atom. Its starting surface lies 0.1 eV above its lowest form. Its own record lists a doubt. It counts from the gas bound at another site.", "r²SCAN+rVV10": 0.86, "HSE06-D3(BJ)": 0.87, "rev-vdW-DF2": 0.77, "RPBE": 0.42, "ωB97M-V": 0.9}], "agreement": {"margin": 0.03, "all methods but RPBE": {"on_each_member's_sign": {"agree": 4, "disagree": 0}, "on_each_pair's_order": {"agree": 5, "disagree": 0, "too_close_to_tell": 1}}, "all methods": {"on_each_member's_sign": {"agree": 4, "disagree": 0}, "on_each_pair's_order": {"agree": 3, "disagree": 1, "too_close_to_tell": 2}}, "HSE06-D3(BJ) against r²SCAN+rVV10": {"on_each_member's_sign": {"agree": 4, "disagree": 0}, "on_each_pair's_order": {"agree": 5, "disagree": 0, "too_close_to_tell": 1}, "mean_difference": 0.0425, "mean_absolute_difference_as_percent_of_the_mean_size": 5.0, "mean_absolute_difference_in_changes_between_members_as_percent_of_their_mean_size": 42.2}, "rev-vdW-DF2 against r²SCAN+rVV10": {"on_each_member's_sign": {"agree": 4, "disagree": 0}, "on_each_pair's_order": {"agree": 5, "disagree": 0, "too_close_to_tell": 1}, "mean_difference": -0.045, "mean_absolute_difference_as_percent_of_the_mean_size": 5.3, "mean_absolute_difference_in_changes_between_members_as_percent_of_their_mean_size": 40.6}, "ωB97M-V against r²SCAN+rVV10": {"on_each_member's_sign": {"agree": 4, "disagree": 0}, "on_each_pair's_order": {"agree": 5, "disagree": 0, "too_close_to_tell": 1}, "mean_difference": 0.04, "mean_absolute_difference_as_percent_of_the_mean_size": 4.7, "mean_absolute_difference_in_changes_between_members_as_percent_of_their_mean_size": 9.4}, "RPBE against r²SCAN+rVV10": {"on_each_member's_sign": {"agree": 4, "disagree": 0}, "on_each_pair's_order": {"agree": 3, "disagree": 1, "too_close_to_tell": 2}, "mean_difference": -0.225, "mean_absolute_difference_as_percent_of_the_mean_size": 26.3, "mean_absolute_difference_in_changes_between_members_as_percent_of_their_mean_size": 184.4}}}, {"quantity": "the largest rise on the whole way from the reactants to the products, any desorption included, in eV", "methods_and_checks": ["A model of a step in thermal atomic layer etching. Materials and reagents are varied systematically, so this pair needn't be a known or workable etch. A star marks what is bound to the surface. Each gas is the one written molecule, though some would condense or form dimers, as those of Al and Ga do strongly. Plane-wave PAW DFT on slabs in the DFT code, with no zero-point terms. A learned potential proposed the structures, r²SCAN+rVV10 converged them, and any other method is a single point on those. This sort missed our check against the temperatures at which chlorosilanes begin to exchange Cl for F on fluoride powders, which tests only an order. Over 14 cases, the path's highest point over the free reagent in r²SCAN+rVV10 put 16 of 22 like pairs (73%) in the measured order, where the mark was 75% and chance gives 50%. No other reagent or sort of surface was tested. Si(CH₃)₄, which doesn't react, lay above SiCl₄ on 5 of the 5 fluorides that have both values, where the mark was 5 of 6. No single step's measured barrier was found. RPBE has no dispersion term, so can put a state that dispersion binds, as it does a large adsorbed molecule, far too high. The methods' agreement is therefore also counted without it. A search with twice the effort and another seed led DFT to a highest saddle or a product over 0.1 eV lower in 8 of 28 repeated cases (by up to 1.19 eV), and to another sort of outcome in 3. On bare oxides alone, it found a lower one in 4 of 7. "], "members": [{"member": "amorphous ZrF₄", "note": "F* + SiHCl(CH₃)₂ → Cl* + SiHF(CH₃)₂. Si goes to a terminal F of the same Zr atom. Its own record lists a doubt.", "r²SCAN+rVV10": 0.75, "HSE06-D3(BJ)": 0.82, "rev-vdW-DF2": 0.71, "RPBE": 0.93, "ωB97M-V": 0.78}, {"member": "β-ZrF₄(-111)", "note": "F* + SiHCl(CH₃)₂ → Cl* + SiHF(CH₃)₂. Si goes to a terminal F of the same Zr atom. Its own record lists a doubt. It counts from the gas bound at another site.", "r²SCAN+rVV10": 0.95, "HSE06-D3(BJ)": 1.02, "rev-vdW-DF2": 0.94, "RPBE": 1.13, "ωB97M-V": 1.0}, {"member": "β-ZrF₄(100)", "note": "F* + SiHCl(CH₃)₂ → Cl* + SiHF(CH₃)₂. Si goes to a terminal F of the same Zr atom. In r²SCAN+rVV10 it is the leaving molecule's desorption (with any later settling of the surface), after the exchange, from the most strongly bound state that a separate search found, into which no path was calculated. Along the path alone it's 0.87 eV.", "r²SCAN+rVV10": 1.13, "HSE06-D3(BJ)": 1.07, "rev-vdW-DF2": 0.91, "RPBE": 1.1, "ωB97M-V": 1.17}, {"member": "β-ZrF₄(100) with one added ZrF₄ unit", "note": "F* + SiHCl(CH₃)₂ → Cl* + SiHF(CH₃)₂. Si goes to a terminal F of the same Zr atom. Its starting surface lies 0.1 eV above its lowest form. In r²SCAN+rVV10 it is the leaving molecule's desorption (with any later settling of the surface), after the exchange, from the most strongly bound state that was found, into which no path was calculated. Along the path alone it's 0.86 eV. Its own record lists a doubt.", "r²SCAN+rVV10": 1.18, "HSE06-D3(BJ)": 1.11, "rev-vdW-DF2": 0.92, "RPBE": 0.74, "ωB97M-V": 1.2}], "agreement": {"margin": 0.03, "all methods but RPBE": {"on_each_member's_sign": {"agree": 4, "disagree": 0}, "on_each_pair's_order": {"agree": 3, "disagree": 0, "too_close_to_tell": 3}}, "all methods": {"on_each_member's_sign": {"agree": 4, "disagree": 0}, "on_each_pair's_order": {"agree": 2, "disagree": 3, "too_close_to_tell": 1}}, "HSE06-D3(BJ) against r²SCAN+rVV10": {"on_each_member's_sign": {"agree": 4, "disagree": 0}, "on_each_pair's_order": {"agree": 6, "disagree": 0}, "mean_difference": 0.0025, "mean_absolute_difference_as_percent_of_the_mean_size": 6.7, "mean_absolute_difference_in_changes_between_members_as_percent_of_their_mean_size": 37.4}, "rev-vdW-DF2 against r²SCAN+rVV10": {"on_each_member's_sign": {"agree": 4, "disagree": 0}, "on_each_pair's_order": {"agree": 3, "disagree": 0, "too_close_to_tell": 3}, "mean_difference": -0.132, "mean_absolute_difference_as_percent_of_the_mean_size": 13.2, "mean_absolute_difference_in_changes_between_members_as_percent_of_their_mean_size": 63.3}, "ωB97M-V against r²SCAN+rVV10": {"on_each_member's_sign": {"agree": 4, "disagree": 0}, "on_each_pair's_order": {"agree": 5, "disagree": 0, "too_close_to_tell": 1}, "mean_difference": 0.035, "mean_absolute_difference_as_percent_of_the_mean_size": 3.5, "mean_absolute_difference_in_changes_between_members_as_percent_of_their_mean_size": 6.8}, "RPBE against r²SCAN+rVV10": {"on_each_member's_sign": {"agree": 4, "disagree": 0}, "on_each_pair's_order": {"agree": 2, "disagree": 3, "too_close_to_tell": 1}, "mean_difference": -0.0275, "mean_absolute_difference_as_percent_of_the_mean_size": 20.7, "mean_absolute_difference_in_changes_between_members_as_percent_of_their_mean_size": 140.8}}}, {"quantity": "the saddle's energy from the gas, in eV", "methods_and_checks": ["A model of a step in thermal atomic layer etching. Materials and reagents are varied systematically, so this pair needn't be a known or workable etch. A star marks what is bound to the surface. Each gas is the one written molecule, though some would condense or form dimers, as those of Al and Ga do strongly. Plane-wave PAW DFT on slabs in the DFT code, with no zero-point terms. A learned potential proposed the structures, r²SCAN+rVV10 converged them, and any other method is a single point on those. This sort missed our check against the temperatures at which chlorosilanes begin to exchange Cl for F on fluoride powders, which tests only an order. Over 14 cases, the path's highest point over the free reagent in r²SCAN+rVV10 put 16 of 22 like pairs (73%) in the measured order, where the mark was 75% and chance gives 50%. No other reagent or sort of surface was tested. Si(CH₃)₄, which doesn't react, lay above SiCl₄ on 5 of the 5 fluorides that have both values, where the mark was 5 of 6. No single step's measured barrier was found. RPBE has no dispersion term, so can put a state that dispersion binds, as it does a large adsorbed molecule, far too high. The methods' agreement is therefore also counted without it. A search with twice the effort and another seed led DFT to a highest saddle or a product over 0.1 eV lower in 8 of 28 repeated cases (by up to 1.19 eV), and to another sort of outcome in 3. On bare oxides alone, it found a lower one in 4 of 7. "], "members": [{"member": "amorphous ZrF₄", "note": "F* + SiHCl(CH₃)₂ → Cl* + SiHF(CH₃)₂. Si goes to a terminal F of the same Zr atom. Its own record lists a doubt.", "r²SCAN+rVV10": 0.01, "HSE06-D3(BJ)": 0.06, "rev-vdW-DF2": 0.15, "RPBE": 0.93, "ωB97M-V": 0.03}, {"member": "β-ZrF₄(-111)", "note": "F* + SiHCl(CH₃)₂ → Cl* + SiHF(CH₃)₂. Si goes to a terminal F of the same Zr atom. Its own record lists a doubt.", "r²SCAN+rVV10": 0.3, "HSE06-D3(BJ)": 0.35, "rev-vdW-DF2": 0.42, "RPBE": 1.13, "ωB97M-V": 0.32}, {"member": "β-ZrF₄(100)", "note": "F* + SiHCl(CH₃)₂ → Cl* + SiHF(CH₃)₂. Si goes to a terminal F of the same Zr atom.", "r²SCAN+rVV10": -0.07, "HSE06-D3(BJ)": -0.02, "rev-vdW-DF2": 0.1, "RPBE": 1.1, "ωB97M-V": -0.07}, {"member": "β-ZrF₄(100) with one added ZrF₄ unit", "note": "F* + SiHCl(CH₃)₂ → Cl* + SiHF(CH₃)₂. Si goes to a terminal F of the same Zr atom. Its starting surface lies 0.1 eV above its lowest form. Its own record lists a doubt.", "r²SCAN+rVV10": -0.12, "HSE06-D3(BJ)": -0.07, "rev-vdW-DF2": 0.02, "RPBE": 0.74, "ωB97M-V": -0.1}], "agreement": {"margin": 0.03, "all methods but RPBE": {"on_each_member's_sign": {"agree": 1, "disagree": 1, "too_close_to_tell": 2}, "on_each_pair's_order": {"agree": 5, "disagree": 0, "too_close_to_tell": 1}}, "all methods": {"on_each_member's_sign": {"agree": 1, "disagree": 2, "too_close_to_tell": 1}, "on_each_pair's_order": {"agree": 3, "disagree": 1, "too_close_to_tell": 2}}, "HSE06-D3(BJ) against r²SCAN+rVV10": {"on_each_member's_sign": {"agree": 2, "disagree": 0, "too_close_to_tell": 2}, "on_each_pair's_order": {"agree": 6, "disagree": 0}, "mean_difference": 0.05, "mean_absolute_difference_as_percent_of_the_mean_size": 40.0, "mean_absolute_difference_in_changes_between_members_as_percent_of_their_mean_size": 0.0}, "rev-vdW-DF2 against r²SCAN+rVV10": {"on_each_member's_sign": {"agree": 1, "disagree": 1, "too_close_to_tell": 2}, "on_each_pair's_order": {"agree": 6, "disagree": 0}, "mean_difference": 0.142, "mean_absolute_difference_as_percent_of_the_mean_size": 114.0, "mean_absolute_difference_in_changes_between_members_as_percent_of_their_mean_size": 11.2}, "ωB97M-V against r²SCAN+rVV10": {"on_each_member's_sign": {"agree": 3, "disagree": 0, "too_close_to_tell": 1}, "on_each_pair's_order": {"agree": 5, "disagree": 0, "too_close_to_tell": 1}, "mean_difference": 0.015, "mean_absolute_difference_as_percent_of_the_mean_size": 12.0, "mean_absolute_difference_in_changes_between_members_as_percent_of_their_mean_size": 4.5}, "RPBE against r²SCAN+rVV10": {"on_each_member's_sign": {"agree": 1, "disagree": 2, "too_close_to_tell": 1}, "on_each_pair's_order": {"agree": 4, "disagree": 1, "too_close_to_tell": 1}, "mean_difference": 0.945, "mean_absolute_difference_as_percent_of_the_mean_size": 756.0, "mean_absolute_difference_in_changes_between_members_as_percent_of_their_mean_size": 80.6}}}, {"quantity": "the adsorption energy, in eV", "methods_and_checks": ["A model of a step in thermal atomic layer etching. Materials and reagents are varied systematically, so this pair needn't be a known or workable etch. A star marks what is bound to the surface. Each gas is the one written molecule, though some would condense or form dimers, as those of Al and Ga do strongly. Plane-wave PAW DFT on slabs in the DFT code, with no zero-point terms. A learned potential proposed the structures, r²SCAN+rVV10 converged them, and any other method is a single point on those. This sort missed our check against the temperatures at which chlorosilanes begin to exchange Cl for F on fluoride powders, which tests only an order. Over 14 cases, the path's highest point over the free reagent in r²SCAN+rVV10 put 16 of 22 like pairs (73%) in the measured order, where the mark was 75% and chance gives 50%. No other reagent or sort of surface was tested. Si(CH₃)₄, which doesn't react, lay above SiCl₄ on 5 of the 5 fluorides that have both values, where the mark was 5 of 6. No single step's measured barrier was found. RPBE has no dispersion term, so can put a state that dispersion binds, as it does a large adsorbed molecule, far too high. The methods' agreement is therefore also counted without it. A search with twice the effort and another seed led DFT to a highest saddle or a product over 0.1 eV lower in 8 of 28 repeated cases (by up to 1.19 eV), and to another sort of outcome in 3. On bare oxides alone, it found a lower one in 4 of 7. "], "members": [{"member": "amorphous ZrF₄", "note": "F* + SiHCl(CH₃)₂ → Cl* + SiHF(CH₃)₂. Its own record lists a doubt.", "r²SCAN+rVV10": -0.73, "HSE06-D3(BJ)": -0.76, "rev-vdW-DF2": -0.56, "RPBE": 0.43, "ωB97M-V": -0.75}, {"member": "β-ZrF₄(-111)", "note": "F* + SiHCl(CH₃)₂ → Cl* + SiHF(CH₃)₂. Its own record lists a doubt.", "r²SCAN+rVV10": -0.65, "HSE06-D3(BJ)": -0.67, "rev-vdW-DF2": -0.51, "RPBE": 0.32, "ωB97M-V": -0.68}, {"member": "β-ZrF₄(100)", "note": "F* + SiHCl(CH₃)₂ → Cl* + SiHF(CH₃)₂.", "r²SCAN+rVV10": -0.94, "HSE06-D3(BJ)": -0.9, "rev-vdW-DF2": -0.73, "RPBE": 0.31, "ωB97M-V": -0.97}, {"member": "β-ZrF₄(100) with one added ZrF₄ unit", "note": "F* + SiHCl(CH₃)₂ → Cl* + SiHF(CH₃)₂. Its starting surface lies 0.1 eV above its lowest form. Its own record lists a doubt.", "r²SCAN+rVV10": -0.98, "HSE06-D3(BJ)": -0.94, "rev-vdW-DF2": -0.75, "RPBE": 0.32, "ωB97M-V": -1.0}], "agreement": {"margin": 0.03, "all methods but RPBE": {"on_each_member's_sign": {"agree": 4, "disagree": 0}, "on_each_pair's_order": {"agree": 5, "disagree": 0, "too_close_to_tell": 1}}, "all methods": {"on_each_member's_sign": {"agree": 0, "disagree": 4}, "on_each_pair's_order": {"agree": 2, "disagree": 1, "too_close_to_tell": 3}}, "HSE06-D3(BJ) against r²SCAN+rVV10": {"on_each_member's_sign": {"agree": 4, "disagree": 0}, "on_each_pair's_order": {"agree": 6, "disagree": 0}, "mean_difference": 0.0075, "mean_absolute_difference_as_percent_of_the_mean_size": 3.9, "mean_absolute_difference_in_changes_between_members_as_percent_of_their_mean_size": 22.5}, "rev-vdW-DF2 against r²SCAN+rVV10": {"on_each_member's_sign": {"agree": 4, "disagree": 0}, "on_each_pair's_order": {"agree": 5, "disagree": 0, "too_close_to_tell": 1}, "mean_difference": 0.187, "mean_absolute_difference_as_percent_of_the_mean_size": 22.7, "mean_absolute_difference_in_changes_between_members_as_percent_of_their_mean_size": 25.8}, "ωB97M-V against r²SCAN+rVV10": {"on_each_member's_sign": {"agree": 4, "disagree": 0}, "on_each_pair's_order": {"agree": 5, "disagree": 0, "too_close_to_tell": 1}, "mean_difference": -0.025, "mean_absolute_difference_as_percent_of_the_mean_size": 3.0, "mean_absolute_difference_in_changes_between_members_as_percent_of_their_mean_size": 3.3}, "RPBE against r²SCAN+rVV10": {"on_each_member's_sign": {"agree": 0, "disagree": 4}, "on_each_pair's_order": {"agree": 2, "disagree": 1, "too_close_to_tell": 3}, "mean_difference": 1.17, "mean_absolute_difference_as_percent_of_the_mean_size": 141.8, "mean_absolute_difference_in_changes_between_members_as_percent_of_their_mean_size": 90.0}}}, {"quantity": "the reaction energy, in eV", "methods_and_checks": ["A model of a step in thermal atomic layer etching. Materials and reagents are varied systematically, so this pair needn't be a known or workable etch. A star marks what is bound to the surface. Each gas is the one written molecule, though some would condense or form dimers, as those of Al and Ga do strongly. Plane-wave PAW DFT on slabs in the DFT code, with no zero-point terms. A learned potential proposed the structures, r²SCAN+rVV10 converged them, and any other method is a single point on those. This sort missed our check against the temperatures at which chlorosilanes begin to exchange Cl for F on fluoride powders, which tests only an order. Over 14 cases, the path's highest point over the free reagent in r²SCAN+rVV10 put 16 of 22 like pairs (73%) in the measured order, where the mark was 75% and chance gives 50%. No other reagent or sort of surface was tested. Si(CH₃)₄, which doesn't react, lay above SiCl₄ on 5 of the 5 fluorides that have both values, where the mark was 5 of 6. No single step's measured barrier was found. RPBE has no dispersion term, so can put a state that dispersion binds, as it does a large adsorbed molecule, far too high. The methods' agreement is therefore also counted without it. A search with twice the effort and another seed led DFT to a highest saddle or a product over 0.1 eV lower in 8 of 28 repeated cases (by up to 1.19 eV), and to another sort of outcome in 3. On bare oxides alone, it found a lower one in 4 of 7. "], "members": [{"member": "amorphous ZrF₄", "note": "F* + SiHCl(CH₃)₂ → Cl* + SiHF(CH₃)₂. Its own record lists a doubt.", "r²SCAN+rVV10": -0.14, "HSE06-D3(BJ)": -0.12, "rev-vdW-DF2": -0.08, "RPBE": 0.01, "ωB97M-V": -0.1}, {"member": "β-ZrF₄(-111)", "note": "F* + SiHCl(CH₃)₂ → Cl* + SiHF(CH₃)₂. Its own record lists a doubt.", "r²SCAN+rVV10": -0.12, "HSE06-D3(BJ)": -0.11, "rev-vdW-DF2": -0.07, "RPBE": 0.02, "ωB97M-V": -0.09}, {"member": "β-ZrF₄(100)", "note": "F* + SiHCl(CH₃)₂ → Cl* + SiHF(CH₃)₂.", "r²SCAN+rVV10": -0.14, "HSE06-D3(BJ)": -0.12, "rev-vdW-DF2": -0.08, "RPBE": 0.06, "ωB97M-V": -0.11}, {"member": "β-ZrF₄(100) with one added ZrF₄ unit", "note": "F* + SiHCl(CH₃)₂ → Cl* + SiHF(CH₃)₂. The surfaces before and after are each in the lowest form that was found with the ligand on that atom, and not the path's own. Any moves count from a rebuilt surface, 0.06 eV below the prepared one in r²SCAN+rVV10, in which the Zr atom has 6 F as neighbours. r²SCAN+rVV10 chose those forms, and in rev-vdW-DF2, RPBE and HSE06-D3(BJ) the path's own starting surface is lower, and in rev-vdW-DF2, RPBE and HSE06-D3(BJ) the path's own product is lower. Its own record lists a doubt.", "r²SCAN+rVV10": -0.14, "rev-vdW-DF2": -0.08, "RPBE": -0.01, "HSE06-D3(BJ)": -0.12, "ωB97M-V": -0.1}], "agreement": {"margin": 0.03, "all methods but RPBE": {"on_each_member's_sign": {"agree": 4, "disagree": 0}, "on_each_pair's_order": {"agree": 0, "disagree": 0, "too_close_to_tell": 6}}, "all methods": {"on_each_member's_sign": {"agree": 0, "disagree": 1, "too_close_to_tell": 3}, "on_each_pair's_order": {"agree": 0, "disagree": 0, "too_close_to_tell": 6}}, "HSE06-D3(BJ) against r²SCAN+rVV10": {"on_each_member's_sign": {"agree": 4, "disagree": 0}, "on_each_pair's_order": {"agree": 0, "disagree": 0, "too_close_to_tell": 6}, "mean_difference": 0.0175, "mean_absolute_difference_as_percent_of_the_mean_size": 13.0, "mean_absolute_difference_in_changes_between_members_as_percent_of_their_mean_size": null}, "rev-vdW-DF2 against r²SCAN+rVV10": {"on_each_member's_sign": {"agree": 4, "disagree": 0}, "on_each_pair's_order": {"agree": 0, "disagree": 0, "too_close_to_tell": 6}, "mean_difference": 0.0575, "mean_absolute_difference_as_percent_of_the_mean_size": 42.6, "mean_absolute_difference_in_changes_between_members_as_percent_of_their_mean_size": null}, "ωB97M-V against r²SCAN+rVV10": {"on_each_member's_sign": {"agree": 4, "disagree": 0}, "on_each_pair's_order": {"agree": 0, "disagree": 0, "too_close_to_tell": 6}, "mean_difference": 0.035, "mean_absolute_difference_as_percent_of_the_mean_size": 25.9, "mean_absolute_difference_in_changes_between_members_as_percent_of_their_mean_size": null}, "RPBE against r²SCAN+rVV10": {"on_each_member's_sign": {"agree": 0, "disagree": 1, "too_close_to_tell": 3}, "on_each_pair's_order": {"agree": 0, "disagree": 0, "too_close_to_tell": 6}, "mean_difference": 0.155, "mean_absolute_difference_as_percent_of_the_mean_size": 114.8, "mean_absolute_difference_in_changes_between_members_as_percent_of_their_mean_size": null}}}]}